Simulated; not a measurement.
{"formula": "ICl2", "space_group": "P1", "property": "band gap", "method": {"name": "HSE06, without phonons or spin–orbit coupling, but for the values that name the coupling", "program": "dft", "known_error": "In our tests on 150 semiconductors to which it gave 1 to 4 eV, HSE06 missed the measured gap by 0.3 eV on average, and was up to about 1 eV too narrow in ionic ones."}, "notes": ["HSE06's band edges were sought on its k-mesh, at points where the ground state's bands lie at or near their edges, and where its own levels pointed to a narrower gap. So a place that symmetry doesn't fix is usually taken from those bands, and is only rough.", "The change that spin–orbit coupling makes to the gap is from HSE06 made self-consistent with it.", "In our tests on 16 gaps under 4 eV, HSE06 with the coupling was 0.2 eV narrower than measured on average, and it can be 1 eV narrower in an ionic crystal.", "Coordinates of k are in the reciprocal axes of the conventional cell."], "caution": "The crystal's structure or ground state is in some doubt; see the notes after the results.", "values": {"band_gap_eV": 2.69, "gap_type": "indirect, but nearly direct", "valence_top_at": "near k = (−0.06, 0.32, 0.25)", "conduction_bottom_at": "zone-boundary point k = (0, 0.5, 0.5)", "least_direct_gap_eV": 2.7, "least_direct_gap_at": "zone-boundary point k = (0, 0.5, 0.5)", "band_gap_with_spin_orbit_eV": 2.43, "gap_type_with_spin_orbit": "indirect", "least_direct_gap_with_spin_orbit_eV": 2.5}, "structure": {"cell": {"a": 4.178, "b": 6.884, "c": 7.562, "alpha": 83.87, "beta": 91.15, "gamma": 71.62}, "sites": [["I", "1a", 0, 0, 0], ["I", "1a", 0.1638, 0.7002, 0.5247], ["Cl", "1a", 0.0838, 0.2558, 0.7811], ["Cl", "1a", 0.4221, 0.7029, 0.8341], ["Cl", "1a", 0.6464, 0.2378, 0.1796], ["Cl", "1a", 0.9172, 0.6791, 0.2193]], "relaxed_in": "r²SCAN+rVV10", "starting_structure": "a calculated one from the Open Quantum Materials Database"}, "ground_state": {"method": "r²SCAN+rVV10", "program": "dft", "energy_above_hull_meV_per_atom": 22, "band_gap_eV": 1.98, "band_gap_with_spin_orbit_eV": 1.75, "magnetic_order": "none"}, "notes_on_the_results": {"notes": ["At their nearest, the two edges' k-points lie 0.26 Å⁻¹ apart.", "The remaining notes are on the crystal's structure and ground state.", "The crystal's relaxation moved far from the starting structure.", "Learned potentials relaxed some other structures of this formula and put them higher, and DFT didn't calculate them, so one may still be lower."]}, "run_times": {"this_property": ["HSE06 single point with band energies, 2 runs (6 atoms): 11 s (24 k-points, bands at 4 k-points) and 17 s (64 k-points, bands at 5 k-points) on 16 vCPUs (AMD EPYC).", "HSE06+SOC single point with band energies (6 atoms, 24 k-points, bands at 4 k-points): 96 s on 16 vCPUs (AMD EPYC).", "Together these used 33 vCPU-minutes."]}}